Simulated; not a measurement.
{"formula": "KFe3(SeO4)2(OH)6", "space_group": "R-3m", "property": "band gap and magnetic moments under pressure", "method": {"name": "r²SCAN+U (U = 2.5 eV on Fe), from cells of slightly less and more volume with the shape and atoms relaxed, at 0 K", "program": "dft", "known_error": "In our tests of r²SCAN on nine mostly stiff crystals without moments, the gap's dE/d ln V was on average 1.0 eV from the measured one and its dE/dP 7 meV per GPa, though a soft crystal's error per GPa can be many times that, and those tests say nothing of a magnet's slopes."}, "notes": ["The remaining notes are on the crystal's structure and ground state.", "In our tests on oxides, the gap in r²SCAN with a U missed measured ones by 0.5 eV on average, and was about as often too wide as too narrow.", "r²SCAN+U can choose the wrong magnetic order, or give one to a crystal that really has none."], "caution": "The crystal's structure or ground state is in some doubt; see the notes after the results.", "structure": {"cell": {"a": 7.427, "c": 17.516}, "sites": [["K", "3a", 0, 0, 0], ["Fe", "9d", 0.5, 0, 0.5], ["H", "18h", 0.1383, 0.8617, 0.55], ["Se", "6c", 0, 0, 0.312], ["O", "6c", 0, 0, 0.4052], ["O", "18h", 0.121, 0.879, 0.7199], ["O", "18h", 0.1258, 0.8742, 0.1393]], "relaxed_in": "r²SCAN+U (U = 2.5 eV on Fe)", "starting_structure": "a measured one from the Crystallography Open Database"}, "values": {"gap_slope_with_pressure_meV_per_GPa": -22.6, "gap_slope_with_log_volume_eV": 1.1, "least_direct_gap_slope_with_log_volume_eV": 1.15, "log_moment_slope_with_log_volume": 0.04, "hydrostatic_bulk_modulus_GPa": 48.9}, "ground_state": {"method": "r²SCAN+U", "program": "dft", "energy_above_hull_meV_per_atom": 0, "band_gap_eV": 2.22, "magnetic_order": "ferrimagnetic", "kind_of_order_is_decided_in_this_method": false}, "notes_on_the_results": {"notes": ["With 2% less and more volume (steps of 0.02 in ln V), and the shape and atoms relaxed, in the same magnetic order, the pressure changes by +1.05 and −0.90 GPa, which is a bulk modulus of 48.9 GPa. Each 1% of volume changes a by 0.17% and c by 0.66%.", "The r²SCAN+U gap changes by −22 meV when squeezed and by +22 meV when stretched, so dE/d ln V is 1.10 eV and dE/dP is −22.6 meV per GPa.", "The least direct gap changes by −24 meV when squeezed and by +23 meV when stretched, so its dE/d ln V is 1.15 eV and its dE/dP is −23.6 meV per GPa.", "The integral of the spin density's size, which is 0.55 μB per atom, changes by −0.09% when squeezed and by +0.08% when stretched, so d ln m/d ln V is 0.04. The net moment doesn't change.", "The remaining notes are on the crystal's structure and ground state.", "The magnetic order is undecided, since the lowest states are too close to rank with confidence.", "The gap depends on the order: in r²SCAN+U and on the same k-points, another state, with opposed spins and no net moment, has a gap that is 0.34 eV wider.", "A non-collinear magnetic order, of which none was calculated, is likely to be lower.", "In its magnetic order, a distortion shifts atoms by up to 0.01 Å, which is averaged out in the structure that is given."]}, "run_times": {"this_property": ["r²SCAN+U relaxation in a fixed cell, 7 runs (26 atoms, 5×5×5 k-mesh, spin-polarised): from 28 s (2 steps) to 56 s (6 steps) on 16 vCPUs (AMD EPYC), summing to 4.9 min.", "r²SCAN+U single point with band energies, 3 runs (26 atoms, 5×5×5 k-mesh, bands at 28 k-points, spin-polarised): 19 s each on 16 vCPUs (AMD EPYC), summing to 57 s.", "Together these used 94 vCPU-minutes."]}}